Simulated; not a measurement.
{"material": "HfO2 with Y on 3.12% of the cation sites, Gd on 3.12% of the cation sites and compensating vacancies on 1.56% of the O sites, stress-free", "wanted": "its permittivity, stiffness and piezoelectric constants", "series": ["HfO2 with 1 X on cation sites, 1 Gd on cation sites and 1 anion vacancy, in a cell of 32 formula units, stress-free: the element X changes", "Fluorite oxides with 1 Y on cation sites, 1 Gd on cation sites and 1 anion vacancy, in a cell of 32 formula units, stress-free: the host changes", "HfO2 with 1 Y on cation sites, 1 X on cation sites and 1 anion vacancy, in a cell of 32 formula units, stress-free: the element X changes", "HfO2 with n Y on cation sites, n Gd on cation sites and n anion vacancies, in a cell of 32 formula units, stress-free: the number n changes"], "method": "Plane-wave PAW DFT in our DFT code, at 0 K, in a neutral periodic cell of 32 formula units, Hf30YGdO63, with a smooth cutoff centred at 570 eV (510 in HSE06). Structures were searched with the learned potential PET-MAD, and relaxed on the forces of r²SCAN+rVV10. The cations are in one fixed quasi-random arrangement. Vacancies and guest anions are on the lowest sites that a search of each stress-free phase found. The search for the tetragonal phase leans against forms in which Hf and Zr lose their eighth bond, so such a form can lie lower. The cell's edges are relaxed and its angles held, but for the monoclinic one. The 4f shell of Gd is held in the core. Values in r²SCAN, PBEsol, LDA and HSE06 are each relaxed again in that functional, on its own lattice. Gaps are between the last filled and the first empty level on four k-points that include Γ, after a search for lower electronic states. Optical permittivities and Born charges are by perturbation theory, on k-points that our DFT code refines. The ions' harmonic response, the stiffness and the Berry phases are by finite differences on the k-point (¼, ¼, ¼), and in HSE06 on those four points.", "definitions": "Permittivities are relative and at fixed strain, stiffnesses are at fixed field, and piezoelectric constants are the proper ones. All are those of one domain, with no part from moving walls, hopping defects or a change of phase. Axes 1, 2 and 3 are x, y and z, which lie along or near each cell's a, b and c. In the polar phase a is the long axis, and c points along the polarisation as counted from the fluorite structure. The tetragonal phase has a cell like the fluorite's, and its fourfold axis is that of its largest shift, which is usually a. d33f is along c, with the plane across it clamped. A mean is a third of the trace. The effective polar frequency is that at which one vibration with all the Born charges' strength would give the ions' part of the permittivity. The shifts are means along axis 3, for a field or a strain along it, and linearity is tested only there. Coordinations are Hoppe's effective ones.", "known_errors": ["Mean errors of r²SCAN+rVV10 against measurements at room temperature, with marks that were set beforehand: monoclinic and polar fluorites' static permittivity, 17% on 4 values (mark 25%); bulk yttria-stabilised zirconia's static permittivity, 21% on 4 values (mark 20%) and 44% on 1 change with doping, which misses; doped tetragonal and cubic films' static permittivity, 41% on 6 values (mark 25%), which misses; yttria-stabilised zirconia's optical permittivity, 9% on 1 value (mark 10%).", "For HfO2 and its alloys alone, the sizes were off by these amounts: static permittivity −31 to +145% (8 values).", "For ZrO2 and its alloys alone, the sizes were off by these amounts: static permittivity −11 to +27% (6 values); optical permittivity +9% (1 value).", "Laboratories differ by up to about half on these permittivities. Stiffnesses, piezoelectric constants, strained films and uncompensated vacancies weren't checked against measurements.", "Against denser k-meshes, in one or two doped cells, the semilocal permittivities, stiffnesses and e33 moved by 0.2% at most, and the shears' e by under 2%, but the one k-point splits tetragonal HfO2's two equal principal values by up to 6%.", "In 16 polar cells VASP, along our DFT code's patterns of shifts, differed on average by 2.9% in the ions' part of ε33, 3.7% in e33 and 0.6% in C33.", "In 3 doped hafnias, the standard deviation between two or three quasi-random arrangements was 0 to 2% in the monoclinic phase's mean static permittivity, 1 to 5% in the polar one's, 18 to 39% in the tetragonal one's and 7 to 43% in e33.", "In 5 doped zirconias, the standard deviation between two or three quasi-random arrangements was 0 to 1% in the monoclinic phase's mean static permittivity, 1 to 10% in the polar one's, 2 to 7% in the tetragonal one's and 3 to 32% in e33."], "doubts": ["Some of these results are doubtful; see the notes after them."], "phases": {"polar orthorhombic (Pca2₁)": {"mean_static_permittivity": {"r²SCAN+rVV10": 21.1, "r²SCAN": 21.8, "PBEsol": 22.4, "LDA": 21.3, "HSE06": 21.0}, "static_permittivity_11_22_33": {"r²SCAN+rVV10": [18.8, 22.4, 22.2], "r²SCAN": [19.3, 23.2, 22.9], "PBEsol": [19.9, 24.2, 23.2], "LDA": [19.0, 23.0, 21.9], "HSE06": [18.5, 22.2, 22.4]}, "mean_optical_permittivity": {"r²SCAN+rVV10": 4.68, "r²SCAN": 4.65, "PBEsol": 5.08, "LDA": 5.1, "HSE06": 4.37}, "e33_C_per_m2": {"r²SCAN+rVV10": -1.41, "r²SCAN": -1.27, "PBEsol": -1.31, "LDA": -1.45, "HSE06": -1.26}, "e31_C_per_m2": {"r²SCAN+rVV10": -1.39, "r²SCAN": -1.65, "PBEsol": -1.34, "LDA": -1.06, "HSE06": -1.67}, "e32_C_per_m2": {"r²SCAN+rVV10": -1.45, "r²SCAN": -1.44, "PBEsol": -1.38, "LDA": -1.35, "HSE06": -1.38}, "e15_C_per_m2": {"r²SCAN+rVV10": -0.2, "r²SCAN": -0.27, "PBEsol": -0.2, "LDA": -0.12, "HSE06": -0.28}, "e24_C_per_m2": {"r²SCAN+rVV10": 0.59, "r²SCAN": 0.58, "PBEsol": 0.64, "LDA": 0.67, "HSE06": 0.5}, "d33_pm_per_V": {"r²SCAN+rVV10": -2.3, "r²SCAN": -1.7, "PBEsol": -2.2, "LDA": -2.8, "HSE06": -1.7}, "d31_pm_per_V": {"r²SCAN+rVV10": -2.1, "r²SCAN": -3.3, "PBEsol": -2.1, "LDA": -0.8, "HSE06": -3.5}, "d32_pm_per_V": {"r²SCAN+rVV10": -2.1, "r²SCAN": -1.9, "PBEsol": -2.1, "LDA": -2.1, "HSE06": -1.7}, "d15_pm_per_V": {"r²SCAN+rVV10": -2.3, "r²SCAN": -3.3, "PBEsol": -2.4, "LDA": -1.3, "HSE06": -3.6}, "d24_pm_per_V": {"r²SCAN+rVV10": 6.4, "r²SCAN": 6.4, "PBEsol": 7.4, "LDA": 7.5, "HSE06": 5.4}, "d33f_pm_per_V": {"r²SCAN+rVV10": -3.64, "r²SCAN": -3.27, "PBEsol": -3.53, "LDA": -3.78, "HSE06": -3.17}, "C11_C22_C33_GPa": {"r²SCAN+rVV10": [387, 394, 388], "r²SCAN": [364, 393, 391], "PBEsol": [369, 378, 373], "LDA": [405, 396, 387], "HSE06": [357, 400, 397]}, "C23_C13_C12_GPa": {"r²SCAN+rVV10": [128, 117, 152], "r²SCAN": [127, 109, 141], "PBEsol": [126, 116, 147], "LDA": [135, 133, 166], "HSE06": [128, 105, 138]}, "C44_C55_C66_GPa": {"r²SCAN+rVV10": [92, 87, 125], "r²SCAN": [90, 81, 120], "PBEsol": [85, 80, 118], "LDA": [90, 89, 127], "HSE06": [92, 79, 119]}, "Hill_bulk_and_shear_moduli_GPa": {"r²SCAN+rVV10": [218, 110], "r²SCAN": [211, 107], "PBEsol": [211, 103], "LDA": [228, 110], "HSE06": [210, 108]}, "gap_eV": {"r²SCAN+rVV10": 3.8, "r²SCAN": 3.88, "PBEsol": 3.39, "LDA": 3.35, "HSE06": 4.98}, "lattice_constants_A": {"r²SCAN+rVV10": [5.248, 5.034, 5.073], "r²SCAN": [5.264, 5.047, 5.089], "PBEsol": [5.244, 5.034, 5.072], "LDA": [5.197, 4.993, 5.027], "HSE06": [5.262, 5.051, 5.092]}, "what_explains_them_in_r²SCAN+rVV10": {"volume_per_cation_site_A3": 33.5, "density_g_per_cm3": 10.236, "by_element": {"Y": {"coordination": 6.7, "bond_A": 2.263, "bader_charge_e": 2.25, "mean_born_charge_e": 3.99, "shift_against_O_pm_per_MV_per_cm": 0.86, "shift_against_O_pm_per_percent_of_strain": -1.46}, "Hf": {"coordination": 6.7, "bond_A": 2.129, "bader_charge_e": 2.73, "mean_born_charge_e": 5.17, "shift_against_O_pm_per_MV_per_cm": 0.72, "shift_against_O_pm_per_percent_of_strain": -1.0}, "Gd": {"coordination": 6.1, "bond_A": 2.289, "bader_charge_e": 2.18, "mean_born_charge_e": 4.0, "shift_against_O_pm_per_MV_per_cm": 1.03, "shift_against_O_pm_per_percent_of_strain": -2.27}, "O": {"coordination": 3.4, "bond_A": 2.133, "bader_charge_e": -1.37, "mean_born_charge_e": -2.59}}, "largest_shear_stress_that_the_held_shape_leaves_GPa": 0.5, "anions'_mean_polar_shift_A": 0.274, "vacancies'_and_guest_anions'_sites": [{"what": "anion vacancy", "bonded_sites": ["Gd", "Hf", "Hf"], "nearest_dopant_A": 2.0}], "effective_polar_frequency_per_cm": 304, "ions'_part_of_the_permittivity_33": {"linear": 17.6, "between fields of ±1 MV/cm": 17.6}, "with_the_ions_clamped": {"e33_C_per_m2": 0.58, "C33_GPa": 442}, "ions'_part_of_e33_C_per_m2": {"linear": -1.98, "between strains of ±0.5%": -1.99}}}, "tetragonal (P4₂/nmc)": {"mean_static_permittivity": {"r²SCAN+rVV10": 63.1, "r²SCAN": 42.4, "PBEsol": 61.4, "LDA": 42.3, "HSE06": 38.2}, "static_permittivity's_principal_values": {"r²SCAN+rVV10": [20.2, 74.3, 94.9], "r²SCAN": [20.8, 40.9, 65.4], "PBEsol": [21.6, 78.5, 84.0], "LDA": [21.8, 48.7, 56.3], "HSE06": [20.8, 39.5, 54.4]}, "mean_optical_permittivity": {"r²SCAN+rVV10": 4.72, "r²SCAN": 4.66, "PBEsol": 5.13, "LDA": 5.17, "HSE06": 4.39}, "Hill_bulk_and_shear_moduli_GPa": {"r²SCAN+rVV10": [202, 57]}, "gap_eV": {"r²SCAN+rVV10": 4.98, "r²SCAN": 5.0, "PBEsol": 4.39, "LDA": 4.3, "HSE06": 6.08}, "lattice_constants_A": {"r²SCAN+rVV10": [5.156, 5.068, 5.076], "r²SCAN": [5.191, 5.105, 5.082], "PBEsol": [5.146, 5.065, 5.074], "LDA": [5.084, 5.022, 5.033], "HSE06": [5.183, 5.104, 5.083]}, "share_of_Hf_and_Zr_with_eight_bonds_of_those_that_vacancies_allow": {"r²SCAN+rVV10": 0.99, "r²SCAN": 0.57, "PBEsol": 0.99, "LDA": 0.99, "HSE06": 0.57}, "what_explains_them_in_r²SCAN+rVV10": {"volume_per_cation_site_A3": 33.16, "density_g_per_cm3": 10.343, "by_element": {"Y": {"coordination": 7.6, "bond_A": 2.307, "bader_charge_e": 2.26, "mean_born_charge_e": 3.96, "shift_against_O_pm_per_MV_per_cm": 3.46}, "Hf": {"coordination": 6.7, "bond_A": 2.141, "bader_charge_e": 2.74, "mean_born_charge_e": 5.25, "shift_against_O_pm_per_MV_per_cm": 3.72}, "Gd": {"coordination": 7.8, "bond_A": 2.346, "bader_charge_e": 2.22, "mean_born_charge_e": 4.04, "shift_against_O_pm_per_MV_per_cm": 5.62}, "O": {"coordination": 3.4, "bond_A": 2.15, "bader_charge_e": -1.37, "mean_born_charge_e": -2.63}}, "largest_shear_stress_that_the_held_shape_leaves_GPa": 0.7, "anions'_mean_tetragonal_shift_along_a_b_c_A": [0.22, 0.01, 0.06], "vacancies'_and_guest_anions'_sites": [{"what": "anion vacancy", "bonded_sites": ["Hf", "Hf", "Hf", "Hf"], "nearest_dopant_A": 4.0}], "effective_polar_frequency_per_cm": 162, "ions'_part_of_the_permittivity_33": {"linear": 84.6, "between fields of ±1 MV/cm": 93.2}}}, "monoclinic (P2₁/c)": {"mean_static_permittivity": {"r²SCAN+rVV10": 17.2, "r²SCAN": 17.6, "PBEsol": 18.2, "LDA": 17.3, "HSE06": 17.0}, "static_permittivity's_principal_values": {"r²SCAN+rVV10": [14.4, 18.0, 19.3], "r²SCAN": [14.8, 18.4, 19.7], "PBEsol": [15.1, 18.9, 20.5], "LDA": [14.4, 18.0, 19.6], "HSE06": [14.5, 17.5, 18.8]}, "mean_optical_permittivity": {"r²SCAN+rVV10": 4.53, "r²SCAN": 4.5, "PBEsol": 4.89, "LDA": 4.92, "HSE06": 4.22}, "Hill_bulk_and_shear_moduli_GPa": {"r²SCAN+rVV10": [185, 98]}, "gap_eV": {"r²SCAN+rVV10": 3.95, "r²SCAN": 4.01, "PBEsol": 3.52, "LDA": 3.46, "HSE06": 5.11}, "lattice_constants_A": {"r²SCAN+rVV10": [5.276, 5.112, 5.203], "r²SCAN": [5.31, 5.135, 5.203], "PBEsol": [5.287, 5.118, 5.196], "LDA": [5.235, 5.073, 5.157], "HSE06": [5.317, 5.148, 5.196]}, "what_explains_them_in_r²SCAN+rVV10": {"angles_deg": [90.0, 90.0, 99.1], "volume_per_cation_site_A3": 34.64, "density_g_per_cm3": 9.901, "by_element": {"Y": {"coordination": 6.7, "bond_A": 2.249, "bader_charge_e": 2.24, "mean_born_charge_e": 3.93, "shift_against_O_pm_per_MV_per_cm": 0.48}, "Hf": {"coordination": 6.6, "bond_A": 2.125, "bader_charge_e": 2.72, "mean_born_charge_e": 5.11, "shift_against_O_pm_per_MV_per_cm": 0.51}, "Gd": {"coordination": 5.9, "bond_A": 2.254, "bader_charge_e": 2.17, "mean_born_charge_e": 3.96, "shift_against_O_pm_per_MV_per_cm": 0.49}, "O": {"coordination": 3.4, "bond_A": 2.131, "bader_charge_e": -1.36, "mean_born_charge_e": -2.56}}, "largest_shear_stress_that_the_held_shape_leaves_GPa": 0.2, "vacancies'_and_guest_anions'_sites": [{"what": "anion vacancy", "bonded_sites": ["Gd", "Hf", "Hf"], "nearest_dopant_A": 2.1}], "effective_polar_frequency_per_cm": 341, "ions'_part_of_the_permittivity_33": {"linear": 13.4, "between fields of ±1 MV/cm": 13.4}}}}, "changes": {"from": "HfO2, stress-free", "the polar phase's mean static permittivity": {"r²SCAN+rVV10": 0.2, "r²SCAN": 0.2, "PBEsol": 0.1, "LDA": 0.2, "HSE06": 0.2, "methods_agree_on_the_sign": "too close to tell"}, "the polar phase's e33, in C/m²": {"r²SCAN+rVV10": -0.01, "r²SCAN": 0.0, "PBEsol": 0.03, "LDA": 0.02, "HSE06": 0.04, "methods_agree_on_the_sign": "too close to tell"}, "the polar phase's d33 with its plane clamped, in pm/V": {"r²SCAN+rVV10": -0.22, "r²SCAN": -0.17, "PBEsol": -0.11, "LDA": -0.14, "HSE06": -0.06, "methods_agree_on_the_sign": "yes"}, "the tetragonal phase's mean static permittivity": {"r²SCAN+rVV10": -16.5, "r²SCAN": -79.7, "PBEsol": -24.0, "LDA": -13.9, "HSE06": -43.1, "methods_agree_on_the_sign": "yes"}, "the monoclinic phase's mean static permittivity": {"r²SCAN+rVV10": -0.1, "r²SCAN": 0.0, "PBEsol": 0.0, "LDA": -0.2, "HSE06": 0.0, "methods_agree_on_the_sign": "too close to tell"}}, "r²SCAN+rVV10_structure_of_the_polar_phase": {"cell_A": [[10.496, 0.0, 0.0], [0.0, 10.067, 0.0], [0.0, 0.0, 10.147]], "fractional_positions": {"Y": "0.9879 0.9951 0.9970", "Hf": "0.9844 0.9908 0.5014; 0.0192 0.7559 0.7490; 0.0193 0.7580 0.2493; 0.9848 0.4901 0.9997; 0.9846 0.4904 0.4969; 0.0150 0.2588 0.7501; 0.0176 0.2606 0.2506; 0.7661 0.9867 0.7463; 0.7684 0.9950 0.2540; 0.7399 0.7685 0.0185; 0.7355 0.7605 0.4964; 0.7669 0.4908 0.2498; 0.7339 0.2573 0.0015; 0.7341 0.2556 0.4982; 0.4836 0.9915 0.9978; 0.4824 0.9936 0.4968; 0.4983 0.7640 0.7413; 0.5148 0.7585 0.2485; 0.4856 0.4894 0.0041; 0.4864 0.4873 0.5036; 0.5155 0.2544 0.7510; 0.5165 0.2586 0.2501; 0.2606 0.9926 0.7502; 0.2664 0.9917 0.2483; 0.2347 0.7564 0.9996; 0.2324 0.7577 0.4977; 0.2681 0.4877 0.7506; 0.2685 0.4911 0.2524; 0.2329 0.2613 0.0038; 0.2334 0.2576 0.5001", "Gd": "0.7623 0.4927 0.7454", "O": "0.8572 0.8446 0.8720; 0.8833 0.8506 0.6247; 0.8691 0.8560 0.3771; 0.8784 0.8506 0.1335; 0.9389 0.5925 0.8226; 0.8234 0.5928 0.5516; 0.9371 0.5868 0.3108; 0.8115 0.5869 0.0579; 0.8731 0.3435 0.8789; 0.8845 0.3522 0.6213; 0.8662 0.3554 0.3746; 0.8834 0.3589 0.1273; 0.9304 0.0854 0.7995; 0.8119 0.0828 0.5631; 0.9349 0.0914 0.3214; 0.8110 0.0938 0.0788; 0.6153 0.8603 0.8744; 0.6280 0.8908 0.6250; 0.6151 0.8927 0.3755; 0.6318 0.9015 0.1274; 0.5838 0.6460 0.5946; 0.6851 0.6630 0.3166; 0.5718 0.6586 0.0703; 0.6121 0.3865 0.8790; 0.6268 0.3808 0.6195; 0.6185 0.3966 0.3738; 0.6336 0.3934 0.1265; 0.6786 0.1476 0.8267; 0.5667 0.1537 0.5718; 0.6809 0.1603 0.3216; 0.5621 0.1605 0.0705; 0.3627 0.8563 0.8721; 0.3785 0.8576 0.6195; 0.3654 0.8548 0.3715; 0.3872 0.8554 0.1212; 0.4495 0.5900 0.8246; 0.3265 0.5954 0.5764; 0.4363 0.5919 0.3263; 0.3208 0.5910 0.0738; 0.3668 0.3555 0.8759; 0.3829 0.3537 0.6262; 0.3692 0.3559 0.3777; 0.3825 0.3547 0.1276; 0.4331 0.0840 0.8172; 0.3155 0.0905 0.5704; 0.4337 0.0902 0.3196; 0.3173 0.0879 0.0671; 0.1209 0.8858 0.8687; 0.1329 0.8945 0.6218; 0.1168 0.8948 0.3749; 0.1405 0.8876 0.1283; 0.1905 0.6557 0.8191; 0.0712 0.6572 0.5696; 0.1846 0.6582 0.3218; 0.0660 0.6612 0.0676; 0.1192 0.3946 0.8761; 0.1353 0.3948 0.6265; 0.1193 0.3945 0.3757; 0.1352 0.4026 0.1270; 0.1795 0.1570 0.8258; 0.0668 0.1609 0.5680; 0.1858 0.1604 0.3204; 0.0713 0.1721 0.0770"}}, "notes_on_the_results": {"doubts": ["In r²SCAN and HSE06 the tetragonal cell has distorted with the cell's own period, and only 57% of the Hf and Zr that could have eight bonds keep them. That can halve its permittivity. The other methods are in a less distorted form.", "The methods disagree widely on the tetragonal phase's mean static permittivity: from 38.2 to 63.1."]}, "run_times": ["one phase's search with PET-MAD, and its r²SCAN+rVV10 relaxations in our DFT code, 6 runs (95 atoms): 642 to 4,942 s each on 8 vCPUs (AMD EPYC, Intel Xeon).", "r²SCAN+rVV10 relaxations and responses to fields and strains, for 3 phases, in our DFT code (95 atoms): 3,431 s on 16 vCPUs (AMD EPYC 9R45).", "the phases relaxed again in r²SCAN, in our DFT code, with steps from PET-MAD (95 atoms): 252 s on 8 vCPUs (AMD EPYC).", "r²SCAN relaxations and responses to fields and strains, for 3 phases, in our DFT code (95 atoms): 3,254 s on 16 vCPUs (Intel Xeon 6975P-C).", "the phases relaxed again in PBEsol, in our DFT code, with steps from PET-MAD (95 atoms): 652 s on 8 vCPUs (Intel Xeon).", "PBEsol relaxations and responses to fields and strains, for 3 phases, in our DFT code (95 atoms): 2,461 s on 16 vCPUs (Intel Xeon 6975P-C).", "the phases relaxed again in LDA, in our DFT code, with steps from PET-MAD (95 atoms): 126 s on 8 vCPUs (AMD EPYC).", "LDA relaxations and responses to fields and strains, for 3 phases, in our DFT code (95 atoms): 2,383 s on 16 vCPUs (AMD EPYC 9R45).", "HSE06 relaxations and responses to fields and strains, for 3 phases, in our DFT code (95 atoms): 37,024 s on 16 vCPUs (Intel Xeon)."]}